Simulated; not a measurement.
{"formula": "La2InAlO6", "space_group": "P2_1/c", "property": "spin–orbit splittings at the band edges", "method": {"name": "r²SCAN with spin–orbit coupling", "program": "dft", "known_error": "In our tests on 11 semiconductors with no atom heavier than tellurium, r²SCAN's split-off energies were typically 5% under the measured ones (in Carrier and Wei, arXiv:cond-mat/0403409), while its gaps are usually too narrow, and its spin splittings have had only one test against measurement (Sakano et al., arXiv:1205.3005)."}, "notes": ["The bands, and so the gap, were made self-consistent with spin–orbit coupling, with no atom moved.", "The crystal has an inversion, which with time reversal keeps every level twofold, so no band's spins are split.", "Coordinates of k are in the reciprocal axes of the conventional cell.", "The remaining notes are on the crystal's structure and ground state.", "The gap in r²SCAN is typically 20 to 30% too narrow, by our tests."], "values": {"r²SCAN_gap_without_the_coupling_eV": 4.77, "r²SCAN_gap_with_the_coupling_eV": 4.76, "valence_top_at": "zone-boundary point k = (0.5, 0, 0)", "conduction_bottom_at": "Γ", "valence_spin_splitting_meV": 0, "valence_spin_splitting_coefficient_α_eV_Å": 0, "conduction_spin_splitting_meV": 0, "conduction_spin_splitting_coefficient_α_eV_Å": 0}, "structure": {"cell": {"a": 5.592, "b": 5.634, "c": 9.676, "beta": 124.88}, "sites": [["La", "4e", 0.2594, 0.0341, 0.7505], ["In", "2a", 0, 0, 0], ["Al", "2d", 0.5, 0, 0.5], ["O", "4e", 0.1815, 0.0205, 0.2649], ["O", "4e", 0.2727, 0.7001, 0.0436], ["O", "4e", 0.3483, 0.2266, 0.0463]], "relaxed_in": "r²SCAN", "starting_structure": "a calculated one from the Alexandria database"}, "ground_state": {"method": "r²SCAN", "program": "dft", "energy_above_hull_meV_per_atom": 37, "magnetic_order": "none"}, "notes_on_the_results": {"notes": ["Without the coupling, neither edge is a threefold level that lies clear of the other bands, so no split-off energy is given."]}, "run_times": {"this_property": ["r²SCAN+SOC single point with band energies (20 atoms, 36 k-points, with a search for the band edges over many further k-points): 15 s on 16 vCPUs (AMD EPYC)."]}}